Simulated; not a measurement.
{"formula": "EuMg2Sb2", "space_group": "P-3m1", "property": "relaxed structure and ground state", "method": {"name": "PBEsol", "program": "dft", "in_general": "The crystal is relaxed with density functional theory in a plane-wave PAW code, using PBEsol, a GGA functional, with spin. DFT starts from a learned potential's guess (PET-MAD or PET-OMat) where that lies near the starting structure, and from the starting structure too where the guess goes far. A few collinear magnetic orders are tried wherever a moment survives, and the relaxation keeps the starting symmetry unless such an order lowers it. All this is at 0 K, for perfectly ordered crystals, without zero-point energy, spin–orbit coupling, a Hubbard U or long-range dispersion forces.", "caveats": ["PBEsol puts Eu's filled 4f levels too high, which narrows the gap of a compound of divalent Eu or closes it, and its volume can be 10% too small."]}, "notes": ["PBEsol puts Eu's filled 4f levels too high, which narrows the gap of a compound of divalent Eu or closes it, and its volume can be 10% too small."], "caution": "Some of these results are doubtful; see the notes after them.", "structure": {"cell": {"a": 4.669, "c": 7.505}, "sites": [["Eu", "1a", 0, 0, 0], ["Mg", "2d", "1/3", "2/3", 0.3671], ["Sb", "2d", "1/3", "2/3", 0.7544]], "relaxed_in": "PBEsol", "starting_structure": "a measured one from the Crystallography Open Database", "before_relaxation": {"space_group": "P-3m1", "cell": {"a": 4.695, "c": 7.724}, "sites": [["Eu", "1a", 0, 0, 0], ["Mg", "2d", "1/3", "2/3", 0.3692], ["Sb", "2d", "1/3", "2/3", 0.7471]]}}, "values": {"volume_Å3_per_atom": 28.34, "density_g_per_cm3": 5.2, "formation_energy_eV_per_atom": -0.753, "band_gap_eV": 0.0, "magnetic_order": "ferromagnetic", "net_spin_moment_μB_per_formula_unit": 7.0, "largest_atomic_spin_moment_μB": 6.83}, "measured": ["Measured at an unlisted temperature: a = 4.695 Å and c = 7.724 Å (Zeitschrift für Naturforschung B 57, 1270, 2002; COD 7222675). The relaxed volume is 3.9% smaller. In the measured cell, the relaxed fractional coordinates put every atom within 0.06 Å of its measured place."], "notes_on_the_results": {"notes": ["Relaxed EuMg₂Sb₂: space group P-3m1, 5 atoms in the primitive cell, 28.34 Å³ per atom, 5.20 g/cm³", "Neighbours: Eu has 6 Sb at 3.27 Å and 6 Mg at 3.85 Å. Mg has 4 Sb (3 at 2.85 and 1 at 2.91 Å), 3 Mg at 3.35 Å and 3 Eu at 3.85 Å. Sb has 4 Mg (3 at 2.85 and 1 at 2.91 Å) and 3 Eu at 3.27 Å.", "Formation energy: −0.753 eV per atom, from bcc Eu (space group Im-3m, antiferromagnetic in PBEsol), hcp Mg (space group P6_3/mmc) and rhombohedral Sb (space group R-3m).", "Magnetism: undecided, since the lowest states are too close to rank with confidence. One has opposed spins and no net moment, and the results here are for another, which is ferromagnetic, with a net moment of 7.00 μB per formula unit (μ₀M = 0.576 T). The moments within atomic spheres, whose radii are about 0.4 of each atom's shortest bond and so grow with it, are Eu 6.83 μB.", "This is the lowest state found from five collinear starts. On the structure relaxed from parallel spins, rougher runs with fewer k-points give the states these energies in meV per Eu, by the share of Eu–Eu pairs that are opposed: parallel, 0; none at 4.67 Å and all at 7.51 Å, +1.7; 2/3 at 4.67 Å and none at 7.51 Å, +13.8; 2/3 at 4.67 Å and all at 7.51 Å, +14.2. With the full k-points, and relaxed only where that promised a gain, the best other state lies 0.5 meV per Eu higher. The list leaves out further states, from +14.3 up.", "Band gap (PBEsol): none, as the valence and conduction bands overlap, by at least 0.27 eV. The density of states at the Fermi level, averaged over about 0.1 eV, is 0.21 per eV per atom. Its spin polarisation is 97%, in favour of the majority spin. It is a half-metal: the minority spin has a gap of 0.73 eV, with the Fermi level 0.67 eV above the gap's lower edge. But PBEsol puts europium's filled 4f states too high, which often closes a gap, and makes what is said of the two spins unreliable. The electrons here nearly fill whole bands, so the real crystal may well be a semiconductor."], "on_the_method": {"caveats": ["The density of states at the Fermi level, averaged over about 0.1 eV, is 0.21 per eV per atom. Its spin polarisation is 97%, in favour of the majority spin. It is a half-metal: the minority spin has a gap of 0.73 eV, with the Fermi level 0.67 eV above the gap's lower edge. But PBEsol puts europium's filled 4f states too high, which often closes a gap, and makes what is said of the two spins unreliable."]}}, "run_times": {"this_calculation": ["PBEsol single point, 8 runs (spin-polarised): from 4 s (5 atoms, 75 k-points) to 12 s (10 atoms, 144 k-points, light settings) on 4 vCPUs (AMD EPYC), summing to 62 s.", "PBEsol single point, 2 runs (spin-polarised): 12 s (10 atoms, 432 k-points) and 26 s (20 atoms, 128 k-points, light settings) on 16 vCPUs (Intel Xeon).", "PBEsol relaxation (5 atoms, 288 k-points, spin-polarised, 6 steps): 12 s on 4 vCPUs (AMD EPYC).", "PBEsol single point with band energies, 2 runs (5 atoms, 864 k-points, spin-polarised): 11 s (bands at 190 k-points) and 15 s (bands at 667 k-points) on 16 vCPUs (AMD EPYC).", "PBEsol single point with band energies (5 atoms, 864 k-points, bands at 11 k-points, spin-polarised): 9 s on 4 vCPUs (AMD EPYC).", "Together these used 23 vCPU-minutes."]}}